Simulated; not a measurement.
{"fragment": "CCCC(CF)O", "formula": "C5OF", "face": "η₂-CuAl(001)", "about": "Part of a network of reactions for the thermal atomic layer deposition of CuAl on itself. The slab was cut from the crystal at rev-vdW-DF2's lattice (a = 12.064, b = 4.085, c = 6.914 Å), and is 11.3 Å thick, with its lowest 70% of atoms held and Al and Cu outermost. That cell is monoclinic, with β = 124.9°. In rev-vdW-DF2 it had the lowest surface energy of 43 endings of 6 low-index faces that aren't polar, each in its smallest cell, at chemical potentials midway between those of the film's equilibria with its two neighbouring solids. In rev-vdW-DF2's tests of this slab with Cl, CO and an adatom, a finer k-mesh than the energies' moved an energy of adsorption by up to 0.02 eV (1.6%), a wider cell (where the site was the same) by 0.01 eV (1.1%), and more held layers by 0.05 eV (3.6%), where the percentages are of those energies' mean size. The film is taken to be this form of the crystal, though it may grow in another, or be amorphous.", "method": "Plane-wave PAW DFT. rev-vdW-DF2 made the structures and vibrations, from starts that learned potentials proposed, and r²SCAN+rVV10, optB88-vdW and RPBE are single points on those structures. optB88-vdW is close kin to rev-vdW-DF2, so their agreement shows little, and RPBE has no dispersion, so it binds large fragments too weakly. A star marks what is adsorbed. Each fragment is alone in its cell on a clean face, where a film that grows is crowded and rough. Energies are electronic, with no zero-point energy unless they say so. The slab is Al60Cu55, with its lowest 80 atoms held, in a cell of 1.23 nm² by 27.5 Å, with a dipole correction. Its k-mesh is 2×2 shifted for structures and 3×3 shifted for energies, which are extrapolated from a Gaussian smearing of 0.2 eV. Each energy had a search for lower electronic states. rev-vdW-DF2's also tested for a magnet, and the other methods have spin only where it found one. Free molecules and solids were relaxed in rev-vdW-DF2 too, in cells and meshes of their own, and each method has one cutoff for them and the slab. Atoms count as bonded within 1.22 times the sum of their covalent radii plus 0.1 Å, and hollows of different stacking aren't told apart. Wavenumbers are with the slab held still, so by the reduced mass the stretch of a bond to one of its atoms is too low, by up to about half where that atom is much the lighter.", "search": "The learned potential PET-MAD relaxed 112 starts, which were made by docking it at random sites. It then tried 96 changes to the lowest. Another learned potential relaxed 144 more starts. DFT relaxed 5 of the proposed structures.", "known_errors": ["Against 9 binding energies of H, O and small molecules on Ru, Rh and Ir, derived from measurements, the mean absolute error was 0.33 eV (29% of the mean size) in rev-vdW-DF2, 0.49 (43%) in r²SCAN+rVV10, 0.33 (29%) in optB88-vdW and 0.29 (25%) in RPBE. In rev-vdW-DF2, all of them were too strong. RPBE's error is mostly that of NH₃ and two alkanes, which it binds too weakly or not at all. In rev-vdW-DF2, 7 differences between them of over 0.2 eV (0.61 on average) were 25% off, and 100% had the right sign. So rev-vdW-DF2 missed our pass mark (0.2 eV and 25%, with differences under 50% off and 85% right in sign). Trends between faces are barely tested. No measured case had a halogen, a precursor or a large ligand, or was on Mo or a compound.", "A random 75 early fragments were searched again, about three times as hard and from another seed. In rev-vdW-DF2 that found a state over 0.1 eV lower (3% of a mean formation energy) in 6 of them, by at most 0.8 eV. The larger ones among them had had about 50 to 65 starts on PET-MAD, where later ones have 112."], "first_starts_that_became_something_else_on_PET-MAD": {"CCCC(C)O* + F*": 12, "cyclo[C(CC)C(O)C]* + F*": 2, "cyclo[C(CC)C(O)CF]*": 1}, "formation_energy_eV": {"reaction": "5 CH4(g) + H2O(g) + HF(g) → CCCC(CF)O* + 11.5 H2(g)", "rev-vdW-DF2": 9.03, "r²SCAN+rVV10": 10.24, "optB88-vdW": 8.52, "RPBE": 10.87, "range": "2.35 eV, 24% of their mean size (1.72 eV without RPBE)", "signs": "agree"}, "in_rev-vdW-DF2": {"bonded": "C to 2 Al; C to 1 Al (×2); O to 1 Al; C to 1 Al and 1 Cu", "bonds_to_the_slab_Å": {"C1–Al(s)": [2.0, 2.15], "C2–Al(s)": [2.27], "C3–Al(s)": [2.02], "O5–Al(s)": [1.8], "C6–Al(s)": [2.02], "C6–Cu(s)": [2.1]}, "own_bonds_Å": {"C1–C2": 1.28, "C2–C3": 1.37, "C3–C4": 1.4, "C4–O5": 1.34, "C4–C6": 1.47, "C6–F7": 1.41}, "bader_charge_e": -3.49, "bader_charges_e": {"C1": -0.83, "C2": -0.54, "C3": -0.51, "C4": 0.63, "O5": -1.33, "C6": -0.27, "F7": -0.64}, "work_function_eV": {"clean": 4.09, "with_it": 4.95}, "d_band_centre_of_the_bonded_atoms_when_clean_eV": -3.45, "largest_move_of_a_slab_atom_Å": 1.28, "poses_and_their_eV_above_it_on_the_structures_mesh": [["C to 2 Al; C to 1 Al (×2); O to 1 Al; C to 1 Al and 1 Cu", 0.0], ["C to 1 Al and 1 Cu (×2); C to 1 Al (×2); O to 1 Al", 0.21], ["C to 2 Al and 2 Cu; C to 1 Al and 1 Cu; O to 1 Al; C to 1 Al; F to 1 Al", 0.25], ["C to 1 Al and 1 Cu (×2); C to 1 Al (×2); O to 1 Al; F to 1 Al", 0.45]], "structure_Å": "C1 0.00 0.00 1.61; C2 -1.07 0.66 1.83; C3 -2.25 1.36 1.77; C4 -3.45 0.63 1.87; O5 -4.63 1.25 1.83; C6 -3.34 -0.83 1.75; F7 -4.17 -1.56 2.63; Al(s) 1.33 0.43 0.18; Al(s) -1.51 -1.47 1.16; Al(s) -2.09 2.60 0.18; Al(s) -5.41 1.02 0.23; Cu(s) -4.24 -1.28 -0.09"}, "notes_on_the_results": {"doubts": ["It moves an atom of the slab by 1.28 Å, so it doesn't simply lie on the face as that was cut."]}, "run_times": ["a search for a fragment's poses with the learned potential PET-MAD (122 atoms): 820 s on 16 vCPUs (Intel Xeon).", "relaxations with a learned potential, and not DFT (122 atoms): 10 s on one shared H100.", "rev-vdW-DF2 relaxation of a slab, 6 runs (115 to 122 atoms): 109 to 287 s each on 16 vCPUs (AMD EPYC, Intel Xeon).", "rev-vdW-DF2 single point on a slab, with a search for lower electronic states, 3 runs (115 to 122 atoms): 61 to 696 s each on 16 vCPUs (Intel Xeon).", "r²SCAN+rVV10 single point on a slab, with a search for lower electronic states, 2 runs (115 to 122 atoms): 171 to 382 s each on 16 vCPUs (AMD EPYC, Intel Xeon).", "optB88-vdW single point on a slab, with a search for lower electronic states, 2 runs (115 to 122 atoms): 208 to 266 s each on 16 vCPUs (Intel Xeon).", "RPBE single point on a slab, with a search for lower electronic states, 2 runs (115 to 122 atoms): 43 to 113 s each on 16 vCPUs (AMD EPYC, Intel Xeon).", "rev-vdW-DF2 force constants of an adsorbate by finite differences in the DFT code, 2 runs (122 atoms): 323 to 777 s each on 16 vCPUs (AMD EPYC)."]}